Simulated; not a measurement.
{"series": "Selective deposition: a molecule's loss from a layer of HexSH [hexanethiol] on bare Cu(111), by each co-reactant", "what_changes": "the co-reactant", "about": "These values are gathered from the members' own records, and the series may have further members that aren't given here. A pair of members is compared in the methods that have both. The methods disagree on it if two put it in opposite orders, each by more than any stated margin, and it's otherwise too close to tell if one is within that margin. Signs are counted likewise. A percentage is null where the mean size is within the margin. Agreement between methods doesn't show that they're right.", "quantities": [{"quantity": "the energy of the fastest reaction's top, from the reactants, in eV", "methods_and_checks": ["Each member is the first loss from one small, full layer, of a molecule from its better-held half (or of the nearest pairs, for a disulfide). A molecule's going back as it came is left out of the losses by heat. Which sorts were searched depends on what lies near those molecules, such as a proton of the face's, so a difference between members may be their packings' doing. A lower path, or another reaction altogether, may exist. Plane-wave PAW DFT on slabs in the DFT code. Learned potentials proposed the structures, r²SCAN+rVV10 converged them, and any other method is a single point on those. Energies have no zero-point terms. The fastest of the searched reactions is taken for each member, by transition-state theory at 250 °C and 10 Pa, so its sort can change along the series. No rate can exceed the gas's collisions with a site. A star marks what is bound to the surface, and an amorphous face is one small patch, whose sites may not be typical. A product can fall back until its by-product leaves, or until a further step uses it up, which is assumed to take a second. An H atom that splits off an arriving molecule on a metal is assumed not to return. This method's transition states missed our check against measurements: r²SCAN+rVV10 put 18 of 19, mostly of small molecules on silicon and metals, lower against the gas than experiments do, and was off by 0.38 eV on average (76% of their mean size, or 3.7 decades in a rate at 250 °C), and rev-vdW-DF2 by 0.30 eV (59%). A second check judged r²SCAN+rVV10's mean errors by pass marks that we fixed beforehand. Its measurements are mostly of small molecules, and its desorptions mostly of weakly bound ones, near 200 K. The 55 free-energy barriers to desorption from metals were 22% off, mostly too high, which passes, but is no better than guessing one value for all (rev-vdW-DF2 was 30% off, mostly too low, and misses). Without Au and Ag r²SCAN+rVV10's error is 32%, which would miss. The 31 on bare oxides and graphite were 18% off, which passes (rev-vdW-DF2 was 29% off, and misses). The 20 prefactors of desorption were 1.5 decades off, mostly too high, which only just passes, but is no better than guessing one value for all. The 16 free-energy barriers to a first reaction on metals were 26% off, mostly too low, which misses (rev-vdW-DF2 was 26% off, mostly too low, and misses). The 14 free-energy barriers to a layer's decomposition on metals were 51% off, mostly too high, which misses, and is no better than guessing one value for all (rev-vdW-DF2 was 50% off, and misses). The worst was four times too high, in a perfect layer that left its fragments no free site, and 3 more layers gave no value. The 10 chances that a precursor reacts at a collision were 4.2 decades off, too high in 8, which misses, and is no better than guessing one value for all (rev-vdW-DF2 was 4.0 decades off, too high in 8, and misses). About half of those references are our estimates from the dose that saturates a face, whereas the calculation is for its best site. The 12 chances that H₂ or CH₄ reacts at a collision with a metal were 1.6 decades off, too high in 12, which passes (rev-vdW-DF2 was 1.0 decades off, too high in 10, and passes). The 43 full layers' densities were 27% off, which misses. On metals the outcome was right for 42 of 43 molecules that react on heating, and 18 of 27 that leave whole, which misses. Another 5 of its slowest cases hadn't ended. No rate was checked for a precursor of Mo, Ru or Hf, on a native oxide, or for any precursor on a layer. These are calculated steps on ideal slabs, and no forecast of whether or where a film grows, even where the methods agree. A rule that we built on such steps called 22 of 50 published cases of selective deposition rightly (44%), where always saying “no selectivity” gets 25."], "members": [{"member": "H₂ [hydrogen]", "note": "C₆H₁₃S* + H₂ → HexSH + H*. In r²SCAN+rVV10 its products lie 0.67 eV above that top, which can matter more to its rate. Its cell is the wider one.", "r²SCAN+rVV10": 1.19, "rev-vdW-DF2": 1.18, "optB88-vdW": 1.22}, {"member": "H₂O [water]", "note": "C₆H₁₃S* + H₂O → HexSH + OH*. In r²SCAN+rVV10 its products lie 0.70 eV above that top, which can matter more to its rate. Its cell is the wider one.", "r²SCAN+rVV10": 1.18, "rev-vdW-DF2": 1.22, "optB88-vdW": 1.15}], "agreement": {"margin": 0.03, "all methods": {"on_each_member's_sign": {"agree": 2, "disagree": 0}, "on_each_pair's_order": {"agree": 0, "disagree": 1}}, "rev-vdW-DF2 against r²SCAN+rVV10": {"on_each_member's_sign": {"agree": 2, "disagree": 0}, "on_each_pair's_order": {"agree": 0, "disagree": 0, "too_close_to_tell": 1}, "mean_difference": 0.015, "mean_absolute_difference_as_percent_of_the_mean_size": 2.1, "mean_absolute_difference_in_changes_between_members_as_percent_of_their_mean_size": null}, "optB88-vdW against r²SCAN+rVV10": {"on_each_member's_sign": {"agree": 2, "disagree": 0}, "on_each_pair's_order": {"agree": 0, "disagree": 0, "too_close_to_tell": 1}, "mean_difference": 0.0, "mean_absolute_difference_as_percent_of_the_mean_size": 2.5, "mean_absolute_difference_in_changes_between_members_as_percent_of_their_mean_size": null}}}, {"quantity": "the fastest reaction's effective free-energy barrier G at 250 °C and 10 Pa, in eV, such that its rate for a site is (kT/h) exp(−G/kT)", "methods_and_checks": ["Each member is the first loss from one small, full layer, of a molecule from its better-held half (or of the nearest pairs, for a disulfide). A molecule's going back as it came is left out of the losses by heat. Which sorts were searched depends on what lies near those molecules, such as a proton of the face's, so a difference between members may be their packings' doing. A lower path, or another reaction altogether, may exist. Plane-wave PAW DFT on slabs in the DFT code. Learned potentials proposed the structures, r²SCAN+rVV10 converged them, and any other method is a single point on those. Energies have no zero-point terms. The fastest of the searched reactions is taken for each member, by transition-state theory at 250 °C and 10 Pa, so its sort can change along the series. No rate can exceed the gas's collisions with a site. A star marks what is bound to the surface, and an amorphous face is one small patch, whose sites may not be typical. A product can fall back until its by-product leaves, or until a further step uses it up, which is assumed to take a second. An H atom that splits off an arriving molecule on a metal is assumed not to return. This method's transition states missed our check against measurements: r²SCAN+rVV10 put 18 of 19, mostly of small molecules on silicon and metals, lower against the gas than experiments do, and was off by 0.38 eV on average (76% of their mean size, or 3.7 decades in a rate at 250 °C), and rev-vdW-DF2 by 0.30 eV (59%). A second check judged r²SCAN+rVV10's mean errors by pass marks that we fixed beforehand. Its measurements are mostly of small molecules, and its desorptions mostly of weakly bound ones, near 200 K. The 55 free-energy barriers to desorption from metals were 22% off, mostly too high, which passes, but is no better than guessing one value for all (rev-vdW-DF2 was 30% off, mostly too low, and misses). Without Au and Ag r²SCAN+rVV10's error is 32%, which would miss. The 31 on bare oxides and graphite were 18% off, which passes (rev-vdW-DF2 was 29% off, and misses). The 20 prefactors of desorption were 1.5 decades off, mostly too high, which only just passes, but is no better than guessing one value for all. The 16 free-energy barriers to a first reaction on metals were 26% off, mostly too low, which misses (rev-vdW-DF2 was 26% off, mostly too low, and misses). The 14 free-energy barriers to a layer's decomposition on metals were 51% off, mostly too high, which misses, and is no better than guessing one value for all (rev-vdW-DF2 was 50% off, and misses). The worst was four times too high, in a perfect layer that left its fragments no free site, and 3 more layers gave no value. The 10 chances that a precursor reacts at a collision were 4.2 decades off, too high in 8, which misses, and is no better than guessing one value for all (rev-vdW-DF2 was 4.0 decades off, too high in 8, and misses). About half of those references are our estimates from the dose that saturates a face, whereas the calculation is for its best site. The 12 chances that H₂ or CH₄ reacts at a collision with a metal were 1.6 decades off, too high in 12, which passes (rev-vdW-DF2 was 1.0 decades off, too high in 10, and passes). The 43 full layers' densities were 27% off, which misses. On metals the outcome was right for 42 of 43 molecules that react on heating, and 18 of 27 that leave whole, which misses. Another 5 of its slowest cases hadn't ended. No rate was checked for a precursor of Mo, Ru or Hf, on a native oxide, or for any precursor on a layer. These are calculated steps on ideal slabs, and no forecast of whether or where a film grows, even where the methods agree. A rule that we built on such steps called 22 of 50 published cases of selective deposition rightly (44%), where always saying “no selectivity” gets 25."], "members": [{"member": "H₂ [hydrogen]", "note": "C₆H₁₃S* + H₂ → HexSH + H*. In r²SCAN+rVV10 its products lie 0.67 eV above that top, which can matter more to its rate. In r²SCAN+rVV10 that rate is 10^-8.8 s⁻¹. Its cell is the wider one.", "r²SCAN+rVV10": 2.27, "rev-vdW-DF2": 2.2, "optB88-vdW": 2.4}, {"member": "H₂O [water]", "note": "C₆H₁₃S* + H₂O → HexSH + OH*. In r²SCAN+rVV10 its products lie 0.70 eV above that top, which can matter more to its rate. In r²SCAN+rVV10 that rate is 10^-10.6 s⁻¹. Its cell is the wider one.", "r²SCAN+rVV10": 2.45, "rev-vdW-DF2": 2.49, "optB88-vdW": 2.46}], "agreement": {"margin": 0.05, "all methods": {"on_each_member's_sign": {"agree": 2, "disagree": 0}, "on_each_pair's_order": {"agree": 1, "disagree": 0}}, "rev-vdW-DF2 against r²SCAN+rVV10": {"on_each_member's_sign": {"agree": 2, "disagree": 0}, "on_each_pair's_order": {"agree": 1, "disagree": 0}, "mean_difference": -0.015, "mean_absolute_difference_as_percent_of_the_mean_size": 2.3, "mean_absolute_difference_in_changes_between_members_as_percent_of_their_mean_size": 61.1}, "optB88-vdW against r²SCAN+rVV10": {"on_each_member's_sign": {"agree": 2, "disagree": 0}, "on_each_pair's_order": {"agree": 1, "disagree": 0}, "mean_difference": 0.07, "mean_absolute_difference_as_percent_of_the_mean_size": 3.0, "mean_absolute_difference_in_changes_between_members_as_percent_of_their_mean_size": 66.7}}}]}